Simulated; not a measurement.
{"subject": "Diffusion of one Sb adatom at an A step (with a square microfacet) of Pd(111)", "series": ["Adatoms at an A step (with a square microfacet) of Pd(111), in which the adatom changes", "Sb adatoms at an A step (with a square microfacet) of metals' close-packed faces, in which the substrate's metal changes"], "substrate": "The cell has Pd₈₀ and one adatom, in 10.96 × 11.30 Å at 90°, and is 24.4 Å high. It was cut from the fcc crystal (a = 3.875 Å in PBEsol), with close-packed rows along x, and its lowest 40 atoms are held. The slab is the vicinal (3 2 2) face, whose straight steps have no kinks and lie only four or five rows apart. The clean slab was relaxed in each semilocal method, also from one random shake, which found nothing lower by over 0.02 eV. No other reconstruction was tried, whatever the real face does.", "method": {"PBEsol": "Plane-wave PAW in the DFT code, with a cutoff of 420 eV (the middle of a smooth one), 3 × 3 k-points centred on Γ, Gaussian smearing of 0.15 eV extrapolated to zero, and a dipole correction. Sites and saddles were run without spin, unless a test of each found a lower magnetic state. Each site and saddle is converged to 0.03 eV/Å on DFT's own forces, and each saddle's DFT curvature along its path is negative or nearly zero, unless a doubt says otherwise. Forces had an SCF tolerance of 1e-6 eV an atom, which is looser than the default. Each energy had the default, and the program's search for lower electronic states. In a magnetic slab that search keeps the order of the slab's moments.", "r²SCAN+rVV10": "Converged in the same way at its own lattice constant (+0.4%), with a cutoff of 450 eV. Its points began at PBEsol's, and it had no search of its own for other sites or paths.", "RPBE": "Converged in the same way at its own lattice constant (+2.7%), with a cutoff of 420 eV. PBEsol's points didn't give its barriers, so it had a search of its own, from those paths.", "search": "The learned potential PET-MAD-S v1.6.0 and then PET-OMAD-S v1.0.0, corrected to this case's 42 PBEsol points, proposed the structures. From 19 unlike places it found 8 sites and traced 5 paths between sites, and 5 exchanges with one surface atom, of which DFT followed the lowest if it came within about 0.6 eV of the hops. Every energy here is DFT's, but which sites a saddle joins, and the stability of each point in other directions, rest on that corrected potential.", "left_out": "The energies have no zero-point or thermal part, and no spin–orbit coupling. The cell is neutral, and the surface has no defects but those named."}, "known_errors": ["Against 5 measured barriers along steps, r²SCAN+rVV10's median error is 35% (0.27 eV), and against 10 measured Ehrlich–Schwoebel barriers it is 0.15 eV (120% of their mean size), with 0.68 eV the worst. PBEsol's are 39% and 136%, and RPBE's 30% and 98%. Always guessing the median measured value would err by 18% and 0.05 eV (44%), so both miss our marks. It was noticed afterwards that one measured descent probably counts from a trap at the step's brink. Counted so, r²SCAN+rVV10's median error falls to 0.10 eV (85%), which still misses. Real steps have kinks, at which descent can be easier. On flat faces, mostly of metals, r²SCAN+rVV10's barriers have a median error of 26% against 87 measurements, which misses our mark of 20%.", "Against 26 measured adsorption energies of metal atoms, nearly all on metals, r²SCAN+rVV10's median error is 26% (0.53 eV; always guessing the measured median gives 15%), and it binds too strongly in 21. That misses our mark of 10%.", "A harder search from other starts, begun on another potential, was made for 7 random cases of this sort (1 slower one had not ended, and may do worse). It changed none of 27 barriers by over 0.03 eV, and 1 more had a value in only one of the searches. Rearranged structures are only met by chance, and it met one over 0.1 eV below the usual search's lowest in none of those cases.", "In 4 random cases at steps, one more layer with a finer k-mesh and more vacuum changed barriers by a mean of 0.02 eV (4% of their mean size) and at most 0.05 eV, and adsorption energies by a mean of 0.01 eV (1% or less of their mean size) and at most 0.01 eV. It changed one case's Ehrlich–Schwoebel barriers by more, from +0.09 to -0.06 eV by a hop, and from -0.07 to -0.16 by exchange. Wider terraces weren't tried. "], "meanings": "An adsorption energy is from the clean slab and the free atom, and is negative where the atom binds. The terrace's hop runs along the step, between the first and second rows behind the edge's own. A barrier for descending counts from the lowest site at the brink, or from the terrace's if the brink has none. An Ehrlich–Schwoebel barrier is the descent's saddle less that of the terrace's hop. In an exchange the adatom takes the place of an atom of the edge, and pushes it out to the step's foot. Exchange on the terrace and along the foot isn't covered, though on some (100) faces it is the terrace's easier move.", "doubts": ["Some of these results are doubtful; see the notes after them."], "energies_eV": {"barrier for hopping on the terrace": {"PBEsol": 0.116, "r²SCAN+rVV10": 0.115, "RPBE": 0.095}, "barrier for hopping along the step's foot": {"PBEsol": 0.542, "r²SCAN+rVV10": 0.509, "RPBE": 0.487}, "barrier for descending by a hop": {"PBEsol": 0.865, "r²SCAN+rVV10": 0.874, "RPBE": 0.787}, "Ehrlich–Schwoebel barrier, by a hop": {"PBEsol": 0.849, "r²SCAN+rVV10": 0.913, "RPBE": 0.789}, "barrier for descending by exchange": {"PBEsol": 0.173, "r²SCAN+rVV10": 0.107, "RPBE": 0.096}, "Ehrlich–Schwoebel barrier, by exchange": {"PBEsol": 0.158, "r²SCAN+rVV10": 0.146, "RPBE": 0.097}, "energy at the step's foot, from the terrace": {"PBEsol": -1.003, "r²SCAN+rVV10": -0.985, "RPBE": -0.821}, "adsorption energy at the step's foot": {"PBEsol": -5.923, "r²SCAN+rVV10": -5.544, "RPBE": -4.629}}, "agreement_between_methods": ["The barrier for hopping along the step's foot spans 0.055 eV among these 3 methods, or 11% of their mean size.", "The adsorption energy at the step's foot spans 1.294 eV among these 3 methods, or 24% of their mean size.", "Of descent by a hop and descent by exchange, descent by exchange is lower in PBEsol, r²SCAN+rVV10 and RPBE.", "They agree on the sign of each energy that more than one of them gives."], "rates_per_second": {"about": "At 25, 100, 250 and 400 °C, for crossing one copy of that saddle from the site that its barrier counts from, by transition-state theory with no tunnelling or recrossing. Every method takes PBEsol's prefactors, which treat the adatom alone, on a held slab, as a quantum harmonic oscillator. The prefactors haven't been checked against measurements, and an error of 0.1 eV in a barrier changes a rate 49-fold at 25 °C and 5.6-fold at 400 °C.", "hopping on the terrace": {"prefactor": "2.2e12, 2.2e12, 2.2e12, 2.2e12 (from vibrations of 2.8, 2.9 and 5.5 THz at the site, and 3.8 and 5.4 THz across the saddle)", "note": "The barrier is under 3 kT from 100 °C in RPBE, and from 250 °C in PBEsol and r²SCAN+rVV10. The motion is then no longer by separate hops, and the rate is only a scale.", "PBEsol": "2.4e10, 6.1e10, 1.7e11, 3.0e11", "r²SCAN+rVV10": "2.5e10, 6.2e10, 1.7e11, 3.1e11", "RPBE": "5.5e10, 1.2e11, 2.7e11, 4.3e11", "fastest_over_slowest": "2.3, 1.9, 1.6, 1.4"}, "hopping along the step's foot": {"prefactor": "3.0e12, 3.0e12, 3.0e12, 3.0e12 (from vibrations of 3.2, 3.7 and 4.4 THz at the site, and 3.6 and 4.9 THz across the saddle)", "PBEsol": "2.1e3, 1.4e5, 1.8e7, 2.6e8", "r²SCAN+rVV10": "7.4e3, 4.0e5, 3.7e7, 4.6e8", "RPBE": "1.8e4, 7.9e5, 6.1e7, 6.7e8", "fastest_over_slowest": "8.5, 5.5, 3.4, 2.6"}, "descending by a hop": {"prefactor": "2.3e12, 2.3e12, 2.3e12, 2.3e12 (from vibrations of 2.8, 3.0 and 5.4 THz at the site, and 3.7 and 5.4 THz across the saddle)", "PBEsol": "5.4e-3, 4.7e0, 1.1e4, 7.6e5", "r²SCAN+rVV10": "3.8e-3, 3.6e0, 8.6e3, 6.5e5", "RPBE": "1.1e-1, 5.3e1, 5.9e4, 2.9e6", "fastest_over_slowest": "30, 15, 6.9, 4.5"}, "descending by exchange": {"prefactor": "2.2e12, 2.2e12, 2.2e12, 2.2e12 (assumed to be that for hopping on the terrace, so these rates may be tenfold off or more)", "note": "The barrier is under 3 kT from 100 °C in RPBE, and from 250 °C in r²SCAN+rVV10, and from 400 °C in PBEsol. The motion is then no longer by separate hops, and the rate is only a scale.", "PBEsol": "2.7e9, 1.0e10, 4.8e10, 1.1e11", "r²SCAN+rVV10": "3.5e10, 8.0e10, 2.1e11, 3.5e11", "RPBE": "5.3e10, 1.1e11, 2.7e11, 4.3e11", "fastest_over_slowest": "20, 11, 5.5, 3.8"}}, "sites_and_saddles_in_PBEsol": {"terrace site": {"nearest_neighbours_A": "1 Pd at 2.50, 2 Pd at 2.52", "distance_beyond_the_edge's_row_A": -3.09, "height_over_the_edge's_row_A": 2.02, "most_displaced_atom_of_the_slab": "Pd, by 0.10 Å", "adatom's_Bader_charge_e": 0.61, "adatom's_Hirshfeld_moment_muB": 0.0, "change_in_the_work_function_eV": -0.29, "atoms_around_the_adatom_A": "Sb 0.00 0.00 0.00; Pd 0.00 1.22 -2.19; Pd -1.42 -1.19 -1.70; Pd 1.43 -1.19 -1.70; Pd -2.75 1.16 -2.17; Pd 2.76 1.16 -2.17; Pd 0.00 -3.48 -1.36; Pd 0.00 -0.86 -4.07"}, "saddle on the terrace": {"energy_over_the_terrace_site_eV": 0.116, "nearest_neighbours_A": "2 Pd at 2.47, 1 Pd at 2.80, 1 Pd at 2.92", "distance_beyond_the_edge's_row_A": -3.49, "height_over_the_edge's_row_A": 1.97, "most_displaced_atom_of_the_slab": "Pd, by 0.21 Å", "adatom's_Bader_charge_e": 0.59, "adatom's_Hirshfeld_moment_muB": 0.0, "change_in_the_work_function_eV": -0.26, "adatom's_rough_share_of_the_motion_along_the_path": 0.93, "atoms_around_the_adatom_A": "Sb 0.00 0.00 0.00; Pd -0.83 0.88 -2.15; Pd 0.70 -1.70 -1.64; Pd 1.92 0.74 -1.90; Pd -2.05 -1.47 -1.47; Pd 0.60 3.09 -2.50; Pd 3.40 -1.57 -1.61; Pd -0.75 -3.89 -1.23; Pd -3.53 0.79 -2.06"}, "site at the brink": {"energy_over_the_terrace_site_eV": 0.101, "nearest_neighbours_A": "1 Pd at 2.50, 2 Pd at 2.52", "distance_beyond_the_edge's_row_A": -0.72, "height_over_the_edge's_row_A": 1.95, "most_displaced_atom_of_the_slab": "Pd, by 0.12 Å", "adatom's_Bader_charge_e": 0.56, "adatom's_Hirshfeld_moment_muB": 0.0, "change_in_the_work_function_eV": -0.23, "atoms_around_the_adatom_A": "Sb 0.00 0.00 0.00; Pd 0.00 1.26 -2.16; Pd 1.43 -1.18 -1.71; Pd -1.44 -1.18 -1.71; Pd 2.74 1.19 -2.13; Pd -2.74 1.19 -2.13; Pd 0.00 -0.90 -4.01"}, "saddle of the descent by a hop": {"energy_over_the_terrace_site_eV": 0.965, "nearest_neighbours_A": "2 Pd at 2.44", "distance_beyond_the_edge's_row_A": 1.01, "height_over_the_edge's_row_A": 1.72, "most_displaced_atom_of_the_slab": "Pd, by 0.10 Å", "adatom's_Bader_charge_e": 0.53, "adatom's_Hirshfeld_moment_muB": 0.0, "change_in_the_work_function_eV": -0.28, "adatom's_rough_share_of_the_motion_along_the_path": 0.96, "atoms_around_the_adatom_A": "Sb 0.00 0.00 0.00; Pd -1.46 0.62 -1.85; Pd 1.46 0.62 -1.85; Pd 0.00 2.93 -2.23; Pd -1.38 -1.49 -3.54; Pd 1.38 -1.49 -3.54"}, "saddle of the descent by exchange": {"energy_over_the_terrace_site_eV": 0.274, "nearest_neighbours_A": "1 Pd at 2.46, 1 Pd at 2.49, 1 Pd at 2.65, 1 Pd at 2.67", "distance_beyond_the_edge's_row_A": -0.7, "height_over_the_edge's_row_A": 1.45, "most_displaced_atom_of_the_slab": "Pd, by 1.18 Å, with its neighbours 1 Sb at 2.46, 1 Pd at 2.50, 1 Pd at 2.57, 1 Pd at 2.77 Å", "adatom's_Bader_charge_e": 0.59, "adatom's_Hirshfeld_moment_muB": 0.0, "change_in_the_work_function_eV": -0.16, "adatom's_rough_share_of_the_motion_along_the_path": 0.34, "atoms_around_the_adatom_A": "Sb 0.00 0.00 0.00; Pd -0.99 -1.97 -1.09; Pd 1.03 1.45 -1.74; Pd -1.73 1.25 -1.57; Pd 2.20 -0.96 -1.18; Pd 0.92 -0.77 -3.48; Pd -3.35 -0.97 -1.21; Pd -1.77 -0.79 -3.47"}, "site at the step's foot": {"energy_over_the_terrace_site_eV": -1.003, "nearest_neighbours_A": "2 Pd at 2.59, 1 Pd at 2.63, 1 Pd at 2.64, 1 Pd at 2.67", "distance_beyond_the_edge's_row_A": 2.3, "height_over_the_edge's_row_A": -0.04, "most_displaced_atom_of_the_slab": "Pd, by 0.11 Å", "adatom's_Bader_charge_e": 0.62, "adatom's_Hirshfeld_moment_muB": 0.0, "change_in_the_work_function_eV": -0.11, "atoms_around_the_adatom_A": "Sb 0.00 0.00 0.00; Pd -1.44 0.13 -2.15; Pd 1.44 0.13 -2.15; Pd 1.39 2.21 -0.34; Pd -1.39 2.21 -0.34; Pd 0.00 -2.16 -1.57; Pd 0.00 2.48 -2.67; Pd 2.76 -2.19 -1.67; Pd -2.76 -2.19 -1.67"}, "saddle along the step's foot": {"energy_over_the_terrace_site_eV": -0.461, "nearest_neighbours_A": "1 Pd at 2.49, 1 Pd at 2.58, 1 Pd at 2.66, 1 Pd at 2.80", "distance_beyond_the_edge's_row_A": 2.83, "height_over_the_edge's_row_A": -0.11, "most_displaced_atom_of_the_slab": "Pd, by 0.24 Å", "adatom's_Bader_charge_e": 0.6, "adatom's_Hirshfeld_moment_muB": 0.0, "change_in_the_work_function_eV": -0.14, "adatom's_rough_share_of_the_motion_along_the_path": 0.92, "atoms_around_the_adatom_A": "Sb 0.00 0.00 0.00; Pd 0.41 0.71 -2.35; Pd -1.05 -1.68 -1.64; Pd 0.38 2.60 -0.39; Pd 1.70 -1.60 -1.55; Pd -2.37 0.64 -2.08; Pd -2.37 2.72 -0.41; Pd 3.14 0.66 -2.12; Pd -1.00 3.01 -2.72; Pd 3.12 2.74 -0.44; Pd 0.36 -3.98 -1.26"}}, "clean_surface": {"work_function_eV": {"PBEsol": 5.22, "r²SCAN+rVV10": 5.1, "RPBE": 4.89}, "largest_Hirshfeld_moment_of_an_atom_muB": {"PBEsol": 0.0, "r²SCAN+rVV10": 0.48, "RPBE": 0.37}}, "free_atom": {"moment_muB": {"PBEsol": 3.0, "r²SCAN+rVV10": 3.0, "RPBE": 3.0}}, "notes_on_the_results": {"doubts": ["The clean slab is magnetic in r²SCAN+rVV10 (up to 0.48 μB on an atom) and RPBE (up to 0.37 μB on an atom), but not in PBEsol. That magnetism may be an error of the functional, which its values then carry."]}, "run_times": ["r²SCAN+rVV10 relaxation of a bulk metal in the DFT code (1 atoms): 9 s on 8 vCPUs (AMD EPYC).", "r²SCAN+rVV10 relaxation of a clean slab (80 atoms): 2,208 s on 16 vCPUs (AMD EPYC).", "PBEsol relaxation of a bulk metal in the DFT code (1 atoms): 7 s on 8 vCPUs (AMD EPYC).", "PBEsol relaxation of a clean slab, 2 runs (80 atoms): 190 to 697 s each on 16 vCPUs (Intel Xeon).", "search for sites and paths on the learned potential PET-MAD-S v1.6.0 (81 atoms): 414 s on 8 vCPUs (AMD EPYC).", "PBEsol single points that steer the search in the DFT code, 4 runs (81 atoms): 16 to 22 s each on one H100.", "search for sites and paths on the learned potential PET-OMAD-S v1.0.0, corrected to the DFT points so far, 3 runs (81 atoms): 215 to 236 s each on 8 vCPUs (AMD EPYC, Intel Xeon).", "PBEsol points that settle a minimum, and its search for lower states, in the DFT code, 6 runs (81 atoms): 32 to 43 s each on one H100.", "PBEsol points that settle a saddle, and its search for lower states, in the DFT code, 4 runs (81 atoms): 35 to 61 s each on one H100.", "PBEsol single point of a clean slab, with the search for lower states, in the DFT code (80 atoms): 1,566 s on 16 vCPUs (Intel Xeon).", "PBEsol states of a free atom in the DFT code (1 atoms): 12 s on 8 vCPUs (AMD EPYC).", "PBEsol single points for the adatom's vibrations in the DFT code, 6 runs (81 atoms): 20 to 36 s each on one H100.", "r²SCAN+rVV10 single point of a clean slab, with the search for lower states, in the DFT code (80 atoms): 817 s on 16 vCPUs (Intel Xeon 6975P-C).", "r²SCAN+rVV10 states of a free atom in the DFT code (1 atoms): 40 s on 8 vCPUs (AMD EPYC).", "r²SCAN+rVV10 points that settle a minimum, and its search for lower states, in the DFT code, 4 runs (81 atoms): 34 to 37 s each on one H100.", "r²SCAN+rVV10 points that settle a saddle, and its search for lower states, in the DFT code, 4 runs (81 atoms): 40 to 50 s each on one H100.", "RPBE relaxation of a bulk metal in the DFT code (1 atoms): 12 s on 8 vCPUs (AMD EPYC).", "RPBE relaxation of a clean slab, 2 runs (80 atoms): 157 to 721 s each on 16 vCPUs (AMD EPYC 9755).", "RPBE single point of a clean slab, with the search for lower states, in the DFT code (80 atoms): 716 s on 16 vCPUs (AMD EPYC 9755).", "RPBE states of a free atom in the DFT code (1 atoms): 14 s on 8 vCPUs (AMD EPYC).", "RPBE points that settle a minimum, and its search for lower states, in the DFT code, 5 runs (81 atoms): 31 to 38 s each on one H100.", "RPBE points that settle a saddle, and its search for lower states, in the DFT code, 5 runs (81 atoms): 34 to 48 s each on one H100.", "search for sites and paths on the learned potential PET-OMat-S v1.0.0, corrected to the DFT points so far, 4 runs (81 atoms): 242 to 347 s each on 8 vCPUs (AMD EPYC, Intel Xeon).", "RPBE single points that steer the search in the DFT code, 4 runs (81 atoms): 13 to 17 s each on one H100."]}